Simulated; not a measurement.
{"film": "Co", "face": "Co(0001)", "precursor": "Co(Me-amd)2", "co_reactants": ["O2"], "abbreviations": {"HMe-amd": "N,N'-dimethylacetamidine, C4H10N2", "Me-amd": "N,N'-dimethylacetamidinate, C4H9N2"}, "about": "A calculated cycle of thermal atomic layer deposition (ALD), in growth on one face of the film itself, so it says nothing of nucleation on another material. Its values are calculated, and use a measurement only where they say so. The precursor and the process may never have been tried, and volatility wasn't calculated. * marks an adsorbed species, (g) a gas and (s) a solid. Formulas show which atoms are joined, and no multiple bonds.", "caveat": "In rev-vdW-DF2's tests of this slab with Cl, CO and an adatom, a finer k-mesh than the energies' moved an energy of adsorption by up to 0.02 eV (1.2%), a wider cell (where the site was the same) by 0.01 eV (0.7%), and more held layers by 0.02 eV (0.9%), where the percentages are of those energies' mean size. r²SCAN+rVV10 makes the clean slab a stronger magnet than rev-vdW-DF2 does (1.80 μB an atom against 1.67), and can stand apart on it: counted from CH₄ and H₂, it puts a C atom 0.67 eV higher, against at most 0.13 on the pure metals without spin.", "series": ["Thermal ALD on Co(0001) with O2, in which the metal's precursor changes", "Thermal ALD on Co(0001) from Co(Me-amd)2, in which the co-reactant changes", "Thermal ALD from Co(Me-amd)2 and O2, in which the film or its face changes"], "conditions": "Co(Me-amd)2 at 10 Pa for 2 s, then O2 at 100 Pa for 10 s, each followed by 5 s in vacuum.", "method": {"slab": "The slab was cut from the crystal at rev-vdW-DF2's lattice (a = 2.478, c = 4.003 Å), and is 6.0 Å thick, with its lowest 50% of atoms held. It's a magnet in rev-vdW-DF2, with up to 1.7 μB on an atom, and the learned potentials that proposed its structures take no spin.", "dft": "Plane-wave PAW DFT in our DFT code. Each adsorbed fragment and each step was calculated alone on a slab about 11 to 14 Å wide. Learned potentials proposed poses and paths, and rev-vdW-DF2 gave the structures and the adsorbates' harmonic vibrations. r²SCAN+rVV10, optB88-vdW and RPBE are single points on those. optB88-vdW is close kin to rev-vdW-DF2, so their agreement shows little. RPBE has no dispersion, and can leave a molecule unbound on those structures, which acts as a false barrier to its landing, so its kinetics means little for bulky precursors.", "network": "The steps were listed by rule: the loss of each ligand, the scissions of small fragments, chosen transfers of H and of ligands, and the ways to volatile products. A step outside that list may be faster. A metal complex or silane that any of our cycles doses is taken only in the pose in which it lands, even where a step makes it on the face. Some have a form that is lower by 0.2 to about 2 eV, so such a step can be far too slow. A larger ligand breaks down only by the one or two routes that a rough search with the learned potential PET-MAD found easiest, and takes H in one order. That choice matters: for one Ru precursor, adding other cycles' carbon fragments cut the growth 7 to 600 times, and the precursor's own deposition thousands of times.", "rates": "Harmonic transition-state theory, on the adsorbates' own modes less a saddle's lowest, with those under 50 cm⁻¹ raised to that, and ideal gases with their full entropy. There's no tunnelling, and equivalent paths count once. Diffusion and a molecule's landing in its adsorbed state are assumed to have no barrier. An atom joins or leaves a solid, with no barrier, as a bare adatom. On a flat face a lone one usually lies well above the solid, so the last ligand may leave more easily at a real step or island. A metal atom can also do so with one of the face's O, as at a kink, and in a further run with one halogen. Either can give etching, which may or may not be real. Where DFT's layers of a compound film's own elements, or of Al or Zn, gather into islands, atoms also pass straight between those and the solids, which can speed etching as well as growth, though a step's values are a lone adatom's. Other atoms first have to leave theirs.", "simulation": "Our own mean-field rate equations, with 15 sites a nm² and nothing fitted to measurements, ran from the clean face for up to 100 cycles. Residues can go on building up for thousands, so even a growth that isn't marked as still changing may later fall, or stop. By-products never return, one with a metal, Si or B but no C or H leaves no faster than its vapour pressure in that functional allows (where it isn't also a reactant, and the calculated solids and 100 Pa of O2 can make it up; RPBE's is often many powers of ten above the others', and can give false etching), and the face keeps its structure. In a cycle, residues stay on top and block the face, and a solid that their chemical potentials favour is only noted. The precursor was also run by itself, on the steps that all its cycles on this face share, and once more with its metal's carbides, nitrides, oxides and phosphides free to grow and one atomic layer of the film within reach. Any carbon of its own can also become graphite, with no barrier, in a third such run, and in no other. In those three its own O, and its N except on a nitride, are crowded as its other fragments are. No other solid has a surface of its own, so the model can miss the growth of an oxide that ends a real window. The cycles ended sooner only where they repeated exactly, or were very slow to integrate. Any others are marked as still changing if their deposit varied by over 5% plus 0.005 atoms a nm² in the last 30, unless they swing. A swing's mean can depend on the time steps. Bare foreign adatoms that are under 1e-20 a site name no solid, unless the face also holds islands of them, or bare carbon chains.", "crowding": "A fragment's binding weakens as in DFT's layers of it, or of one with the same two or more atoms other than H, and steeply beyond the densest, which a small cell can make too sharp for a large ligand. Any other, and NH3, is raised by the layer's spreading pressure times its van der Waals footprint, and if it's volatile by at most its binding. Any attraction in DFT's layers is left out, unless single atoms gather into islands. A gas with a calculated vapour pressure counts as volatile above 1e-4 Pa, a sharp switch that can itself start or stop the growth. Only this cycle's own layers lend their curves, so another cycle on this face may crowd the same fragment differently. A molecule that may lie on top of the layer takes almost no room, so one that evaporates slowly can pile up past a layer. A metal complex's saddle is raised as its reactants are, and any other by the mean of its two sides. There are no hydrogen bonds between unlike species, so NH3 and H2O are hindered too much. In 5678 of our rev-vdW-DF2 calculations of a fragment or a saddle in a layer of another, made after this rule was chosen, the mean rise was 0.52 eV, and 0.80 eV by this rule, whose mean error was 0.50 eV (77% of the rises' mean size). 40% of those layers were of O, CO, Cl or F, and 75% on pure metals. A full layer can jam, since a step's products need their whole size in it, which can give a false lack of growth. Growth can be very sensitive to those sizes: making one residue 7% smaller cut one cycle's a hundredfold, and giving fragments that differ only in H their own sizes, in place of one, moved some onsets by over 200 K, in several functionals alike. The model also assumes that H crowds only H, that bare metal atoms crowd only each other, that a co-reactant's own O, N, halogen, Si, B, Al or Zn species crowd only each other (but for O beside a halide or oxide precursor), and that all the rest crowd each other. In DFT's layers those groups do crowd each other. The assumption stands in for a real layer's defects and for reactions on top of it, so the groups' amounts can add up to more than a real face holds. One further run has a single group. Where a layer was calculated in two cells, and its lone fragment binds more strongly in the wider one than in the narrower, that gain is left out, as is any smaller repulsion."}, "checks_against_measurements": ["This model missed our pass mark against published processes (70% of each outcome right, and temperatures within 50 K, better than guessing their median and 75% in order). So did an earlier version, whose cases guided its changes. It ran at its own doses, on flat faces, and is fitted to no case, but wasn't built blind to any. Growth counted, self-limited or not, at any temperature that the paper tried, unless one foreign solid stayed favoured. The figures are rev-vdW-DF2's. Its new cases are too few for a pass. Of 6 processes that grew the metal, it grew it in 3, but all of those are just old cases with one more dose. In 6 that grew an oxide or a nitride, it grew no metal, but nothing else either. For 7 precursors, its temperatures of decomposition were a mean 219 K from the published ones (42% of the absolute temperature; +162 K with its sign), or 120 K (23%; +40 K) if their carbon can become graphite, against 85 K for guessing their median. Many of the published ones are only upper bounds, and one is disputed. On the old cases, which are no test of the changes, it grew the metal in 19 of the 24 that did (RPBE in 4, and rev-vdW-DF2 in 2 if every adsorbate crowds every other), and wrongly in 3 of the 11 that didn't. It was off by 78 K (16%; +58 K) in 18 lowest reported temperatures of growth, against 47 K for guessing, and by 267 K (50%; +255 K) in 8 of decomposition, or 126 K (24%; +37 K) with graphite, against 86 K. Temperatures outside 50 to 650 °C count as those ends, and without graphite 9 of the 15 precursors didn't decompose below 650 °C. Most of the processes that grew the metal burn the ligands of Ru, Rh or Ir, and none confirms the model's growth from a chloride, or of a silicide or an aluminide.", "The model also missed our pass mark on published processes for Co, Cu, Ni, Pt, W and four nitrides, with no silicide or aluminide among them. They were listed beforehand, but the model was then changed after runs on closely related cycles, and a few weren't calculated. In rev-vdW-DF2 it grew the metal in 13 of 15 that did (7 if every adsorbate crowds every other, and 4 in RPBE), though two of those were only a Cu precursor's own decomposition. The count stayed at 13 until more of nitrogen's steps were added, which made it 14, but that came after these results had been seen, so the gain is no test. It grew the metal in just 2 of 12 more that had been set aside as poorer tests. It grew a conducting nitride in 2 of 10 that did, and only from 450 °C. Of 28 that gave an oxide, another nitride or nothing, it wrongly grew the conductor in 11 (4 with that crowding), and nothing in 14. With O₂ or O₃ as the only co-reactant, all 12 processes of Co, Cu, Ni and W really gave oxides, but it gave the metal in 7. It was off by a mean 122 K (23% of the absolute temperature; +89 K with its sign) in 11 lowest reported temperatures of growth, most of all on the nitrides, against 79 K for guessing their median. In 11 temperatures of decomposition, many only bounds and none on Cu or Ni, it was off by 264 K (51%; +264 K), or 135 K (26%; +84 K) with graphite, against 66 K. Those figures count as 650 °C the 2 that didn't grow below that, and the 7 that didn't decompose (1 with graphite).", "Against the tabulated enthalpies of 26 whole reactions of 12 precursors (halides, carbonyls and RuO₄), for each molecule of precursor, the mean absolute error was 1.57 eV (47% of the mean size) in rev-vdW-DF2, 1.59 (47%) in r²SCAN+rVV10, 1.94 (57%) in optB88-vdW and 1.76 (52%) in RPBE. Every one was too far uphill in every method, so the methods' spread doesn't show this error. VASP repeated three of them in all but RPBE, and was a further 0.05 to 0.36 eV uphill (2% to 13% of the error). In rev-vdW-DF2, 93 differences between them of over 0.3 eV (5.1 on average) were 15% off, and 95% had the right sign. So rev-vdW-DF2 missed our pass mark (0.5 eV and 15%). For 3 that burn two precursors' ligands, the mean absolute error was 5.53 eV (8.9% of the mean size) in rev-vdW-DF2, 4.46 (7.1%) in r²SCAN+rVV10, 5.67 (9.1%) in optB88-vdW and 4.88 (7.8%) in RPBE. So rev-vdW-DF2 missed our pass mark (the same).", "Against 15 barriers of small molecules on Ru, Rh, Ir and NiAl, derived from measurements (three are those of functionals that match molecular beams, one of them RPBE), the mean absolute error was 0.41 eV (46% of the mean size) in rev-vdW-DF2, 0.50 (55%) in r²SCAN+rVV10, 0.35 (39%) in optB88-vdW and 0.16 (18%) in RPBE. On average rev-vdW-DF2 put the 7 from the gas 0.56 eV (77%) too low, the 5 splittings on the surface 0.29 eV (31%) too low and the 3 recombinations 0.28 eV (22%) too high. In rev-vdW-DF2, 29 differences between them of over 0.2 eV (0.87 on average) were 58% off, and 86% had the right sign. So rev-vdW-DF2 missed our pass mark (0.2 eV and 25%, with differences under 50% off and 85% right in sign). RPBE met it. Trends between faces are barely tested. No measured case had a halogen, a precursor or a large ligand, or was on Mo or a silicide.", "Against 9 binding energies of H, O and small molecules on Ru, Rh and Ir, derived from measurements, the mean absolute error was 0.33 eV (29% of the mean size) in rev-vdW-DF2, 0.49 (43%) in r²SCAN+rVV10, 0.33 (29%) in optB88-vdW and 0.29 (25%) in RPBE. In rev-vdW-DF2, all of them were too strong. RPBE's error is mostly that of NH₃ and two alkanes, which it binds too weakly or not at all. In rev-vdW-DF2, 7 differences between them of over 0.2 eV (0.61 on average) were 25% off, and 100% had the right sign. So rev-vdW-DF2 missed our pass mark (0.2 eV and 25%, with differences under 50% off and 85% right in sign). Trends between faces are barely tested. No measured case had a halogen, a precursor or a large ligand, or was on Mo or a compound."], "this_network": {"fragments": 83, "steps": {"with a saddle": 158, "with no saddle on their lowest proposed path": 2, "with an estimated top": 1, "left out for want of a value": 1}, "layers": 17, "left_out": ["CH3NH2* → CH3* + NH2*"]}, "how_steps_are_given": "Each functional's list is the reaction energy and the barrier (electronic, in eV), and log10 of the rate constant per second at 200, 300 and 400 °C. All are for the bare face, and count from reactants that lie apart, so crowding changes them. A rate is the constant times each reactant's coverage, and a landing's is for one site at its dose's pressure. The bonds and the prefactor are rev-vdW-DF2's, and the prefactor goes with the electronic barrier at 300 °C. The lists of fastest steps rank only scissions, chosen transfers and desorption, and not additions or most other reverse steps, which may be faster.", "cycle": {"simulation": "rev-vdW-DF2's at 350 °C", "outcome": "self-limited growth", "its last cycle's balance for each Co atom, to two figures, without traces but with side reactions, which an endless supply of gas can make huge": "Co(Me-amd)2(g) + 4.2 O2(g) → Co(s) + 3.8 CO2(g) + 4 HCN(g) + 0.2 CO(g) + 6.3 H2(g) + 0.66 H2O(g)", "route": "One closed route along that cycle's net flows, for one unit of Co. Others run beside it, so its net reaction needn't be the balance.", "net": {"reaction": "Co(Me-amd)2(g) + 4 O2(g) → Co(s) + 4 CO2(g) + 4 HCN(g) + 7 H2(g)", "electronic energy, and free energy at 200, 300 and 400 °C with each gas at 1 bar, in eV": {"rev-vdW-DF2": [-9.27, -16.94, -18.21, -19.5], "r²SCAN+rVV10": [-8.07, -15.74, -17.01, -18.3], "optB88-vdW": [-9.57, -17.24, -18.51, -19.8], "RPBE": [-10.26, -17.93, -19.2, -20.48]}, "agreement": "The functionals agree on the sign at 300 °C, where they differ by up to 2.19 eV, or 12% of its mean size.", "by_other_methods": {"about": "Enthalpy at 298 K, partly from measurement. The gases and the solid's free atoms are in each method, in Gaussians, with rev-vdW-DF2's vibrations. The atoms condense by their elements' measured enthalpies of sublimation (CRC Handbook, 2000), and a compound forms from its elements in rev-vdW-DF2. It has no spin–orbit coupling, whose lowering of a heavy atom would put deposition further downhill. No rate or simulation uses it. Against the tabulated enthalpies of 12 reductions of gaseous halides and oxides by H₂, the mean absolute error was 0.46 eV (20% of the mean size) in ωB97M-V, 0.55 (23%) in ωB97M(2) and 0.35 (15%) in CCSD(T). So ωB97M-V missed our pass mark (0.5 eV and 15%). On the 26 reactions by which the slabs' methods were checked, the mean absolute error was 0.72 eV (21% of the mean size) in ωB97M-V, 0.85 (25%) in ωB97M(2) and 0.32 (9.4%) in CCSD(T). On the 3 that burn ligands, the mean absolute error was 1.68 eV (2.7% of the mean size) in ωB97M-V, 1.68 (2.7%) in ωB97M(2) and 0.32 (2.1%) in CCSD(T) (on the 1 that gave a value). No scored case had Rh or Ir. The double hybrid ωB97M(2) can break down on Ni and Co complexes: it gives 4.0 eV for Ni(CO)4 → Ni + 4 CO, over twice CCSD(T)'s 1.9. No scored case had Co.", "enthalpy_at_25_°C_eV": {"ωB97M-V": -11.47, "ωB97M(2)": -11.77}}}, "doses": [{"dose": "Co(Me-amd)2", "sum": "Co(Me-amd)2(g) → Co(s) + 4 HCN(g) + 7 H2(g) + 4 C*", "steps": [{"step": "Co(Me-amd)2(g) → Co(Me-amd)2*", "rev-vdW-DF2": [-3.46, 0.0, 3.7, 3.7, 3.7], "r²SCAN+rVV10": [-3.56, 0.0, 3.7, 3.7, 3.7], "optB88-vdW": [-3.42, 0.0, 3.7, 3.7, 3.7], "RPBE": [0.11, 0.11, -9.7, -9.4, -9.1]}, {"step": "Co(Me-amd)2* → Co(CH3NC(CH3)NCH2)(Me-amd)* + H*", "rev-vdW-DF2": [-0.06, 0.66, 7.4, 8.3, 9.0], "r²SCAN+rVV10": [0.13, 0.83, 5.5, 6.8, 7.7], "optB88-vdW": [0.06, 0.78, 6.1, 7.3, 8.1], "RPBE": [0.32, 1.0, 3.8, 5.4, 6.5], "bonds_at_the_saddle": "C–H 1.49 Å", "log10_prefactor": 14.2}, {"step": "Co(CH3NC(CH3)NCH2)(Me-amd)* → Co(Me-amd)* + CH3NC(CH3)NCH2*", "rev-vdW-DF2": [0.12, 0.94, 4.4, 6.2, 7.4], "r²SCAN+rVV10": [-0.26, 0.5, 9.1, 10.0, 10.7], "optB88-vdW": [0.0, 0.89, 4.9, 6.6, 7.7], "RPBE": [-0.83, 0.72, 6.8, 8.1, 9.1], "bonds_at_the_saddle": "Co–N 3.36 Å", "log10_prefactor": 14.4}, {"step": "Co(Me-amd)* → Co* + Me-amd*", "rev-vdW-DF2": [0.01, 0.22, 10.8, 11.1, 11.4], "r²SCAN+rVV10": [-0.04, 0.31, 9.8, 10.4, 10.8], "optB88-vdW": [0.03, 0.2, 11.0, 11.3, 11.6], "RPBE": [0.01, 0.17, 11.2, 11.5, 11.7], "bonds_at_the_saddle": "Co–N 2.85 Å", "log10_prefactor": 13.1}, {"step": "Me-amd* → CH3NC(CH3)NCH2* + H*", "rev-vdW-DF2": [-0.08, 0.61, 8.0, 8.9, 9.5], "r²SCAN+rVV10": [0.13, 0.75, 6.4, 7.6, 8.4], "optB88-vdW": [-0.01, 0.71, 6.9, 8.0, 8.8], "RPBE": [0.08, 0.76, 6.4, 7.5, 8.4], "bonds_at_the_saddle": "C–H 1.53 Å", "log10_prefactor": 14.2}, {"step": "CH3NC(CH3)NCH2* → CH3NC(CH3)NCH* + H*", "times": "2", "rev-vdW-DF2": [-0.24, 0.3, 11.1, 11.5, 11.8], "r²SCAN+rVV10": [-0.26, 0.26, 11.6, 11.9, 12.1], "optB88-vdW": [-0.15, 0.42, 9.9, 10.5, 10.9], "RPBE": [-0.13, 0.43, 9.8, 10.4, 10.8], "bonds_at_the_saddle": "C–H 1.58 Å", "log10_prefactor": 14.2}, {"step": "CH3NC(CH3)NCH* → CH3NC(CH3)NC* + H*", "times": "2", "rev-vdW-DF2": [-0.18, 1.0, 3.0, 4.6, 5.7], "r²SCAN+rVV10": [-0.09, 1.31, -0.3, 1.9, 3.4], "optB88-vdW": [-0.19, 1.11, 1.9, 3.7, 4.9], "RPBE": [-0.34, 1.42, -1.4, 0.9, 2.6], "bonds_at_the_saddle": "C–H 1.62 Å", "log10_prefactor": 13.4}, {"step": "CH3NC(CH3)NC* → CH2NC(CH3)NC* + H*", "times": "2", "rev-vdW-DF2": [0.01, 0.74, 5.8, 7.0, 7.8], "r²SCAN+rVV10": [-0.23, 0.78, 5.4, 6.6, 7.5], "optB88-vdW": [0.17, 0.86, 4.5, 5.9, 6.8], "RPBE": [0.43, 0.99, 3.1, 4.7, 5.8], "bonds_at_the_saddle": "C–H 1.54 Å", "log10_prefactor": 13.5}, {"step": "CH2NC(CH3)NC* → CHNC(CH3)NC* + H*", "times": "2", "rev-vdW-DF2": [-0.24, 0.38, 10.2, 10.7, 11.1], "r²SCAN+rVV10": [0.02, 0.54, 8.5, 9.3, 9.9], "optB88-vdW": [-0.21, 0.42, 9.7, 10.3, 10.8], "RPBE": [-0.25, 0.46, 9.3, 10.0, 10.5], "bonds_at_the_saddle": "C–H 1.59 Å", "log10_prefactor": 14.0}, {"step": "CHNC(CH3)NC* → CNC(CH3)NC* + H*", "times": "2", "rev-vdW-DF2": [-0.55, 0.23, 12.5, 12.8, 13.0], "r²SCAN+rVV10": [-0.6, 0.12, 13.0, 13.1, 13.1], "optB88-vdW": [-0.53, 0.27, 12.1, 12.4, 12.7], "RPBE": [-0.7, 0.07, 13.0, 13.1, 13.1], "bonds_at_the_saddle": "C–H 1.39 Å", "log10_prefactor": 14.8}, {"step": "CNC(CH3)NC* → CNC(CH2)NC* + H*", "times": "2", "rev-vdW-DF2": [0.61, 1.38, -1.5, 0.8, 2.4], "r²SCAN+rVV10": [0.6, 1.53, -3.1, -0.5, 1.3], "optB88-vdW": [0.64, 1.55, -3.3, -0.7, 1.1], "RPBE": [0.74, 2.1, -9.2, -5.5, -3.0], "bonds_at_the_saddle": "C–H 1.53 Å", "log10_prefactor": 13.0}, {"step": "CNC(CH2)NC* → CH2CNC* + CN*", "times": "2", "rev-vdW-DF2": [0.28, 1.16, 0.7, 2.7, 4.1], "r²SCAN+rVV10": [0.17, 1.3, -0.8, 1.5, 3.1], "optB88-vdW": [0.38, 1.28, -0.6, 1.7, 3.2], "RPBE": [0.86, 1.76, -5.8, -2.6, -0.4], "bonds_at_the_saddle": "N–C 1.98 Å", "log10_prefactor": 12.9}, {"step": "CH2CNC* → CH2C* + CN*", "times": "2", "rev-vdW-DF2": [-0.82, 0.32, 10.4, 11.0, 11.4], "r²SCAN+rVV10": [-1.02, 0.19, 11.8, 12.2, 12.4], "optB88-vdW": [-0.85, 0.3, 10.6, 11.2, 11.6], "RPBE": [-0.83, 0.27, 11.0, 11.5, 11.8], "bonds_at_the_saddle": "N–C 1.78 Å", "log10_prefactor": 13.9}, {"step": "CH2C* → CHC* + H*", "times": "2", "rev-vdW-DF2": [-0.21, 0.66, 7.3, 8.3, 8.9], "r²SCAN+rVV10": [-0.42, 0.54, 8.5, 9.3, 9.8], "optB88-vdW": [-0.1, 0.79, 5.9, 7.1, 8.0], "RPBE": [-0.03, 0.85, 5.3, 6.6, 7.5], "bonds_at_the_saddle": "C–H 1.37 Å", "log10_prefactor": 14.0}, {"step": "CHC* → CH* + C*", "times": "2", "rev-vdW-DF2": [0.49, 1.36, -1.0, 1.4, 3.2], "r²SCAN+rVV10": [1.23, 1.84, -6.2, -2.9, -0.5], "optB88-vdW": [0.47, 1.36, -1.1, 1.3, 3.1], "RPBE": [0.66, 1.48, -2.4, 0.3, 2.2], "bonds_at_the_saddle": "C–C 1.91 Å", "log10_prefactor": 13.3}, {"step": "CH* → C* + H*", "times": "2", "rev-vdW-DF2": [0.28, 1.03, 3.3, 5.1, 6.3], "r²SCAN+rVV10": [0.4, 1.22, 1.3, 3.4, 4.9], "optB88-vdW": [0.33, 1.09, 2.7, 4.5, 5.9], "RPBE": [0.44, 1.2, 1.6, 3.6, 5.1], "bonds_at_the_saddle": "C–H 1.66 Å", "log10_prefactor": 14.2}, {"step": "CN* + H* → HCN*", "times": "4", "rev-vdW-DF2": [-0.03, 0.89, 4.2, 5.9, 7.0], "r²SCAN+rVV10": [0.04, 1.07, 2.4, 4.3, 5.7], "optB88-vdW": [-0.03, 0.91, 4.0, 5.7, 6.9], "RPBE": [-0.04, 0.91, 4.0, 5.7, 6.9], "bonds_at_the_saddle": "C–H 1.60 Å", "log10_prefactor": 13.7}, {"step": "HCN* → HCN(g)", "times": "4", "rev-vdW-DF2": [1.91, 1.91, -3.1, 0.4, 2.8], "r²SCAN+rVV10": [2.08, 2.08, -4.9, -1.1, 1.5], "optB88-vdW": [1.76, 1.76, -1.4, 1.7, 3.9], "RPBE": [1.01, 1.01, 6.5, 8.3, 9.5], "log10_prefactor": 17.2}, {"step": "2 H* → H2*, with no saddle by assumption", "times": "7", "note": "Many starts of H2* fell apart as they relaxed on the learned potential PET-MAD, so the simulation lets it split and rejoin with no saddle, beside any path that has one. DFT didn't test that.", "reaction_energy_eV": {"rev-vdW-DF2": 0.81, "r²SCAN+rVV10": 0.94, "optB88-vdW": 0.78, "RPBE": 0.78}}, {"step": "H2* → H2(g)", "times": "7", "rev-vdW-DF2": [0.29, 0.29, 11.6, 12.0, 12.3], "r²SCAN+rVV10": [0.34, 0.34, 11.0, 11.6, 11.9], "optB88-vdW": [0.22, 0.22, 12.4, 12.7, 12.9], "RPBE": [0.02, 0.02, 13.0, 13.1, 13.1], "log10_prefactor": 14.6}, {"step": "Co* → Co(s)", "reaction_energy_eV": {"rev-vdW-DF2": -1.03, "r²SCAN+rVV10": -0.95, "optB88-vdW": -0.98, "RPBE": -0.94}}]}, {"dose": "O2", "sum": "4 O2(g) + 4 C* → 4 CO2(g)", "steps": [{"step": "O2(g) → O2*", "times": "4", "rev-vdW-DF2": [-0.83, 0.0, 5.2, 5.1, 5.1], "r²SCAN+rVV10": [-0.85, 0.0, 5.2, 5.1, 5.1], "optB88-vdW": [-0.87, 0.0, 5.2, 5.1, 5.1], "RPBE": [-0.15, 0.0, 3.5, 3.3, 3.3]}, {"step": "O2* → 2 O*, with no saddle by assumption", "times": "4", "note": "Many starts of O2* fell apart as they relaxed on the learned potential PET-MAD, so the simulation lets it split and rejoin with no saddle, beside any path that has one. DFT didn't test that.", "reaction_energy_eV": {"rev-vdW-DF2": -4.69, "r²SCAN+rVV10": -4.82, "optB88-vdW": -4.71, "RPBE": -4.36}}, {"step": "C* + O* → CO*", "times": "4", "rev-vdW-DF2": [-0.54, 1.74, -5.0, -1.8, 0.5], "r²SCAN+rVV10": [-0.79, 1.6, -3.5, -0.6, 1.5], "optB88-vdW": [-0.55, 1.76, -5.2, -1.9, 0.4], "RPBE": [-0.97, 1.66, -4.1, -1.0, 1.1], "bonds_at_the_saddle": "C–O 1.80 Å", "log10_prefactor": 13.5}, {"step": "CO* + O* → CO2*", "times": "4", "rev-vdW-DF2": [1.2, 1.43, -2.2, 0.5, 2.4], "r²SCAN+rVV10": [1.07, 1.16, 0.7, 2.8, 4.4], "optB88-vdW": [1.15, 1.41, -2.0, 0.6, 2.5], "RPBE": [0.49, 1.3, -0.8, 1.6, 3.3], "bonds_at_the_saddle": "O–C 1.59 Å", "log10_prefactor": 13.0}, {"step": "CO2* → CO2(g)", "times": "4", "rev-vdW-DF2": [0.16, 0.16, 12.5, 12.6, 12.7], "r²SCAN+rVV10": [0.23, 0.23, 11.7, 12.0, 12.1], "optB88-vdW": [0.21, 0.21, 11.9, 12.1, 12.3], "RPBE": [-0.07, 0.0, 13.0, 13.1, 13.1], "log10_prefactor": 14.0}]}]}, "competing_reactions": {"fastest_steps_of_each_reactant_and_ligand": {"Co(Me-amd)2*": [{"step": "Co(Me-amd)2* → Co(CH3NC(CH3)NCH2)(Me-amd)* + H*", "values": "as above"}, {"step": "Co(Me-amd)2* → Co(Me-amd)* + Me-amd*", "rev-vdW-DF2": [0.13, 1.0, 4.1, 5.9, 7.2], "r²SCAN+rVV10": [-0.25, 0.67, 7.6, 8.8, 9.6], "optB88-vdW": [0.07, 0.94, 4.6, 6.4, 7.6], "RPBE": [-0.59, 0.7, 7.3, 8.5, 9.4], "bonds_at_the_saddle": "Co–N 2.70 Å", "log10_prefactor": 14.7}, {"step": "Co(Me-amd)2* + O* → Co(CH3NC(CH3)NCH2)(Me-amd)* + OH*", "rev-vdW-DF2": [0.25, 1.15, 2.7, 4.6, 5.9], "r²SCAN+rVV10": [0.26, 1.0, 4.2, 5.8, 7.0], "optB88-vdW": [0.35, 1.15, 2.6, 4.5, 5.9], "RPBE": [0.57, 1.0, 4.2, 5.9, 7.0], "bonds_at_the_saddle": "C–H 1.47 Å, H–O 1.14 Å", "log10_prefactor": 14.7}, {"step": "Co(Me-amd)2* → Co(Me-amd)2(g)", "rev-vdW-DF2": [3.46, 3.46, -11.6, -5.3, -0.8], "r²SCAN+rVV10": [3.56, 3.56, -12.6, -6.1, -1.6], "optB88-vdW": [3.42, 3.42, -11.2, -4.9, -0.5], "RPBE": [-0.11, 0.0, 13.0, 13.1, 13.1], "log10_prefactor": 25.2}], "O2*": [{"step": "O2* → 2 O*", "note": "Its lowest proposed path had no saddle. Any further barrier is the height of a pose on that path over the lowest one.", "rev-vdW-DF2": [-4.69, 0.0, 13.0, 13.1, 13.1], "r²SCAN+rVV10": [-4.82, 0.0, 13.0, 13.1, 13.1], "optB88-vdW": [-4.71, 0.0, 13.0, 13.1, 13.1], "RPBE": [-4.36, 0.0, 13.0, 13.1, 13.1], "log10_prefactor": 13.1}, {"step": "O2* → O2(g)", "rev-vdW-DF2": [0.83, 0.83, 7.4, 8.8, 9.8], "r²SCAN+rVV10": [0.85, 0.85, 7.2, 8.7, 9.7], "optB88-vdW": [0.87, 0.87, 7.0, 8.5, 9.5], "RPBE": [0.15, 0.15, 13.0, 13.1, 13.1], "log10_prefactor": 16.1}], "Me-amd*": [{"step": "Me-amd* → CH3NC(CH3)NCH2* + H*", "values": "as above"}, {"step": "Me-amd* + O* → CH3NC(CH3)NCH2* + OH*", "rev-vdW-DF2": [0.23, 1.25, 1.3, 3.4, 4.8], "r²SCAN+rVV10": [0.25, 1.23, 1.5, 3.5, 5.0], "optB88-vdW": [0.28, 1.32, 0.5, 2.7, 4.3], "RPBE": [0.32, 1.32, 0.5, 2.7, 4.3], "bonds_at_the_saddle": "C–H 1.45 Å, H–O 1.20 Å", "log10_prefactor": 14.3}]}, "the_precursor_alone": {"about": "One dose and purge of the precursor on the clean face at 400 °C, in rev-vdW-DF2's simulation.", "gases_given_off_less_taken_up_per_nm2": {"H2(g)": 25, "HCN(g)": 14, "Co(Me-amd)2(g)": -3.5}, "left_on_each_nm2": {"C*": 14, "C2*": 0.052}, "one_of_its_routes": "Co(Me-amd)2(g) → Co(s) + 4 HCN(g) + 7 H2(g) + 4 C*", "steps": [{"step": "Co(Me-amd)2(g) → Co(Me-amd)2*", "values": "as above"}, {"step": "Co(Me-amd)2* → Co(CH3NC(CH3)NCH2)(Me-amd)* + H*", "values": "as above"}, {"step": "Co(CH3NC(CH3)NCH2)(Me-amd)* → Co(Me-amd)* + CH3NC(CH3)NCH2*", "values": "as above"}, {"step": "Co(Me-amd)* → Co* + Me-amd*", "values": "as above"}, {"step": "Me-amd* → CH3NC(CH3)NCH2* + H*", "values": "as above"}, {"step": "CH3NC(CH3)NCH2* → CH3NC(CH3)NCH* + H*", "times": "2", "values": "as above"}, {"step": "CH3NC(CH3)NCH* → CH3NC(CH3)NC* + H*", "times": "2", "values": "as above"}, {"step": "CH3NC(CH3)NC* → CH2NC(CH3)NC* + H*", "times": "2", "values": "as above"}, {"step": "CH2NC(CH3)NC* → CHNC(CH3)NC* + H*", "times": "2", "values": "as above"}, {"step": "CHNC(CH3)NC* → CNC(CH3)NC* + H*", "times": "2", "values": "as above"}, {"step": "CNC(CH3)NC* → CNC(CH2)NC* + H*", "times": "2", "values": "as above"}, {"step": "CNC(CH2)NC* → CH2CNC* + CN*", "times": "2", "values": "as above"}, {"step": "CH2CNC* → CH2C* + CN*", "times": "2", "values": "as above"}, {"step": "CH2C* → CHC* + H*", "times": "2", "values": "as above"}, {"step": "CHC* → CH* + C*", "times": "2", "values": "as above"}, {"step": "CH* → C* + H*", "times": "2", "values": "as above"}, {"step": "CN* + H* → HCN*", "times": "4", "values": "as above"}, {"step": "HCN* → HCN(g)", "times": "4", "values": "as above"}, {"step": "2 H* → H2*, with no saddle by assumption", "times": "7", "values": "as above"}, {"step": "H2* → H2(g)", "times": "7", "values": "as above"}, {"step": "Co* → Co(s)", "values": "as above"}]}, "by_thermodynamics": {"about": "Each reactant's most favourable overall reaction by itself or with the film, whatever its rate, among the calculated solids and this network's gases, by rev-vdW-DF2's free energy at 300 °C.", "Co(Me-amd)2": {"reaction": "Co(Me-amd)2(g) → Co(s) + 7/2 C(s) + 2 N2(g) + 9/2 CH4(g)", "electronic energy, and free energy at 200, 300 and 400 °C with each gas at 1 bar, in eV": {"rev-vdW-DF2": [-3.82, -7.5, -8.17, -8.82], "r²SCAN+rVV10": [-3.8, -7.48, -8.15, -8.8], "optB88-vdW": [-3.9, -7.58, -8.25, -8.9], "RPBE": [-4.54, -8.22, -8.89, -9.55]}, "agreement": "The functionals agree on the sign at 300 °C, where they differ by up to 0.74 eV, or 9% of its mean size."}, "O2": {"reaction": "3/2 Co(s) + O2(g) → 1/2 Co3O4(s)", "electronic energy, and free energy at 200, 300 and 400 °C with each gas at 1 bar, in eV": {"rev-vdW-DF2": [-4.09, -3.09, -2.89, -2.7], "r²SCAN+rVV10": [-5.02, -4.02, -3.82, -3.63], "optB88-vdW": [-4.46, -3.46, -3.26, -3.07], "RPBE": [-3.03, -2.03, -1.83, -1.63]}, "agreement": "The functionals agree on the sign at 300 °C, where they differ by up to 1.99 eV, or 67% of its mean size."}}, "decomposition_in_the_gas": {"method": "Single points in Gaussian bases in our DFT code, on PBE0-D3(BJ) structures, for the single steps that a search with the learned potential OrbMol-v2 found likeliest. Saddles have transition-state theory's rates, and bonds that break without one a ceiling, from rejoining at every collision. The rates are for 10 Pa of the vapour in 100 Pa of N2, and are forward ones alone, so less is lost where the products rejoin. Surfaces, chains and routes of several steps aren't counted, and can be far faster. Against 5 measured rates of silanes' and aluminium alkyls' eliminations at high pressure, the rates were off by a mean factor of 18.1 in ωB97M-V, 19.8 in PBE0-D3(BJ) and 86.0 in r²SCAN-D4. As free-energy barriers, in ωB97M-V, 8 differences between them of over 0.2 eV (0.68 on average) were 29% off, and 100% had the right sign. So ωB97M-V missed our pass mark (tenfold, with differences under 50% off and 85% right in sign). No transition metal's rate was checked, nor the slowing at low pressure. These rates aren't in the simulation.", "Co(Me-amd)2": {"fastest_at_400_°C": "Co(Me-amd)2 → CoH(Me-amd) + CH3NC(CH3)NCH2", "log10 of a ceiling on the calculated channels' forward rate per second at 200, 300 and 400 °C": {"ωB97M-V": [-8.4, -3.3, 0.2], "PBE0-D3(BJ)": [-9.8, -4.4, -0.7], "r²SCAN-D4": [-8.3, -3.6, -0.1], "ωB97M(2)": [-9.2, -4.0, -0.3]}}, "O2": {"fastest_at_400_°C": "O2 → 2 O", "log10 of a ceiling on the calculated channels' forward rate per second at 200, 300 and 400 °C": {"ωB97M-V": [-48.3, -38.7, -32.0], "PBE0-D3(BJ)": [-49.1, -39.4, -32.5], "r²SCAN-D4": [-51.4, -41.2, -34.1], "ωB97M(2)": [-47.9, -38.4, -31.7], "CCSD(T)": [-45.8, -36.6, -30.2]}}}}, "simulated_growth": {"about": "Simulated every 25 °C. Growth is the metal's atoms a nm² in the last cycle, and counts from 0.15. It's unlimited, as in chemical vapour deposition, if it's over 30 or if a dose of the precursor by itself still deposits over a quarter as much after 200 to 1,900 s of it, on the shared steps, which lack any traps or routes that this cycle's add. That deposit may then still be changing, by tenfold or more. What one reactant deposits otherwise is named at about that share, and etching is a net loss of the metal. Such rates assume an endless supply of gas. Self-limited growth needn't be saturated, since the cycle may clear the residues that stop a reactant by itself. A window is where growth is self-limited, the metal's share of the deposit is within 9 at.% of the film's, the precursor doesn't go on depositing with its residues, and no foreign solid is named. One is named only if it's favoured at the end of every dose (in unlimited growth, of the precursor's), among the elements and the incomplete set of compounds, nearly all binary, that were calculated. The face also has to hold over one atom a nm² of each of its foreign elements, even if only in whole ligands, so a solid may be favoured within a window too. Of several, the one that gains most for each of its atoms is named, though another may be more stable. All four functionals put every checked deposition from a halide, a carbonyl or RuO4 too far uphill, by about half of its enthalpy's mean size, so a lack of growth, or etching, may be false even where they agree.", "doubt": "With O2 or O3 alone, all 12 checked published processes of Co, Cu, Ni and W gave oxides, which can't grow in these cycles, so the growth of metallic Co is probably false. With no Hubbard U, rev-vdW-DF2 forms CoO from its elements with a static energy of -1.58 eV, 32% less in size than r²SCAN+rVV10's -2.33, so it may miss an oxide. The precursor's carbon has no sink in the model's main runs, so any that stays shuts the face, and limits the growth by assumption. A lack of deposition by the precursor alone, or a window's upper end, is therefore no sign that it's stable. In the other limit, if its carbon can also become graphite with no barrier, which may be too easy, the precursor alone first goes on depositing at 250 °C in rev-vdW-DF2. Only bare C atoms and chains become graphite, so any other fragments can jam the face, and delay that by over 100 K. CoO leaves as fast as its vapour pressure in the model allows at 650 °C in RPBE. That rate is an upper bound, and the pressure can be several powers of ten off, so any etching, onset or end of growth there is unsure. Each functional takes free Co(Me-amd)2 at its own lowest spin, with 1 unpaired electron in rev-vdW-DF2, but 3 in r²SCAN+rVV10. On the face they all began from rev-vdW-DF2's spin, so one that favours another may bind it too weakly, by up to several tenths of an eV. Near or below the simulated amounts of C*, DFT's layers rebuild the face or react, so their saturation is unsure, and a real face may go on reacting. Whether rev-vdW-DF2 has a window rests on which adsorbates are assumed to crowd each other.", "rev-vdW-DF2": {"outcomes": {"50 to 225 °C": "no growth of Co, with solid Co3O4 favoured", "250 to 275 °C": "self-limited growth, with solid Co3O4 favoured", "300 to 650 °C": "self-limited growth"}, "°C": [100, 150, 200, 250, 300, 350, 400], "Co in a cycle": [0, 0, 0, 1.1, 2.3, 4.4, 4.7], "Co from the precursor alone, with no sink for its carbon": [0, 0, 0, 0, 0, 0, 0], "Co from the precursor alone, if its residues can form solids, and its carbon graphite, with no barrier": [0, 0, 0, 0.4, 1.8, 12, 78], "C left in broken ligands by its first dose": [12, 12, 12, 11, 9.8, 14, 14], "at_225_°C_where_the_cycles_give_no_growth": {"left_on_each_nm2": {"O*": 16, "CoO(Me-amd)*": 2.1}, "most_limiting_step": "The face is still slowly filling with C, of which the doses remove less than they bring."}}, "r²SCAN+rVV10": {"outcomes": {"50 to 350 °C": "no growth of Co, with solid Co3O4 favoured", "375 to 650 °C": "self-limited growth"}, "°C": [100, 150, 200, 250, 300, 350, 400], "Co in a cycle": [0, 0, 0, 0, 0, 0, 2.9], "Co from the precursor alone, with no sink for its carbon": [0.0061, 0, 0, 0, 0, 0, 0], "Co from the precursor alone, if its residues can form solids, and its carbon graphite, with no barrier": [0.0061, 0, 0, 0.0067, 0.32, 2.2, 9.3], "C left in broken ligands by its first dose": [12, 12, 12, 12, 12, 8.2, 9.5], "at_350_°C_where_the_cycles_give_no_growth": {"left_on_each_nm2": {"O*": 17, "CoO(Me-amd)*": 1.4, "CN*": 0.88, "CH3C(O)NC*": 0.86}, "most_limiting_step": "Co(Me-amd)* → Co(CH3NC(CH3)NCH2)* + H*, in the dose and purge of Co(Me-amd)2. Its barrier on the bare face is 0.57 eV. Made ten times faster both ways, it raises the growth a few cycles later from 6.7e-05 to 0.00015, the most of 7 tried that pile up no residue. Over the last 20 of 200 more cycles the mean growth is 0.00018 with that haste, and 8.6e-05 without."}}, "optB88-vdW": {"outcomes": {"50 to 250 °C": "no growth of Co, with solid Co3O4 favoured", "275 to 325 °C": "self-limited growth, with solid Co3O4 favoured", "350 to 650 °C": "self-limited growth"}, "°C": [100, 150, 200, 250, 300, 350, 400], "Co in a cycle": [0, 0, 0, 0, 1.5, 3.4, 4.7], "Co from the precursor alone, with no sink for its carbon": [0, 0, 0, 0.02, 0, 0, 0], "Co from the precursor alone, if its residues can form solids, and its carbon graphite, with no barrier": [0, 0, 0, 0.052, 0.79, 2.6, 14], "still_changing_in_the_last_cycle": "275 °C", "C left in broken ligands by its first dose": [12, 12, 12, 12, 10, 11, 14], "at_250_°C_where_the_cycles_give_no_growth": {"left_on_each_nm2": {"O*": 14, "CoO(Me-amd)*": 2.1}, "most_limiting_step": "Co(Me-amd)* → Co* + Me-amd*, in the dose and purge of Co(Me-amd)2. Its barrier on the bare face is 0.20 eV. Made ten times faster both ways, it raises the growth a few cycles later from 2.7e-06 to 2.5e-05, the most of 2 tried that pile up no residue. Over the last 20 of 200 more cycles the mean growth is 2.4e-05 with that haste, and 2.7e-06 without. It makes a bare adatom, which real growth may not need."}}, "RPBE": {"outcomes": {"50 to 525 °C": "no growth of Co, with solid Co3O4 favoured", "550 to 650 °C": "no growth of Co"}, "°C": [100, 150, 200, 250, 300, 350, 400], "Co in a cycle": [0, 0, 0, 0, 0, 0, 0], "Co from the precursor alone, with no sink for its carbon": [0, 0, 0, 0, 0, 0, 0], "Co from the precursor alone, if its residues can form solids, and its carbon graphite, with no barrier": [0, 0, 0, 0, 0, 0, 0], "C left in broken ligands by its first dose": [0, 0, 0, 0, 0, 0, 0], "at_400_°C_where_the_cycles_give_no_growth": {"left_on_each_nm2": {"O*": 9.9}}}, "rev-vdW-DF2, if every adsorbate crowds every other": {"50 to 250 °C": "no growth of Co, with solid Co3O4 favoured", "275 to 300 °C": "no growth of Co, with solid C favoured", "325 to 650 °C": "no growth of Co, with solid Co3O4 favoured"}}, "one_simulated_cycle": {"about": "Cycle 19 of rev-vdW-DF2's simulation at 350 °C, on each nm². Only the largest amounts are given.", "doses": [{"dose": "Co(Me-amd)2", "gases_given_off_less_taken_up": {"H2(g)": 28, "HCN(g)": 18, "Co(Me-amd)2(g)": -4.4, "CO2(g)": 2.9, "H2O(g)": 2.9, "CO(g)": 0.89}, "left_after_its_purge": {"C*": 14, "O*": 4.4, "C2*": 0.089}}, {"dose": "O2", "gases_given_off_less_taken_up": {"O2(g)": -19, "CO2(g)": 14}, "left_after_its_purge": {"O*": 14}}]}, "simulated_window_up_to_400_°C": {"rev-vdW-DF2": "300 to 400 °C", "r²SCAN+rVV10": "375 to 400 °C", "optB88-vdW": "350 to 400 °C", "RPBE": "none", "agreement": "The functionals disagree on whether there is one.", "rev-vdW-DF2, if every adsorbate crowds every other": "none", "rev-vdW-DF2, if the steps whose tops weren't found have no barrier": "300 to 400 °C", "what the precursor's own deposition leaves of each window if its carbon can also become graphite with no barrier": {"rev-vdW-DF2": "none", "r²SCAN+rVV10": "none", "optB88-vdW": "none"}, "caveat": "Within rev-vdW-DF2's window, a long dose of the precursor by itself favours solid C. It might go on decomposing on that solid, which the model can't show, so a real window may end far lower.", "solids_within_a_cycle": "At 350 °C rev-vdW-DF2 favours solid C after Co(Me-amd)2, by 0.81 eV an atom; and Co3O4 after O2, by 0.69 eV an atom. The model keeps such atoms on top, for another dose to remove, so a real film may be less pure, or that solid.", "self-limited growth, without the window's other conditions": {"rev-vdW-DF2": "250 to 400 °C", "r²SCAN+rVV10": "375 to 400 °C", "optB88-vdW": "275 to 400 °C", "RPBE": "none"}}}